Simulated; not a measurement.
{"formula": "La2Pd2In", "space_group": "Cmmm", "property": "relaxed structure and formation energy", "method": {"name": "r²SCAN", "program": "dft", "known_error": "On alloys and other crystals with few anions or none in our tests, it missed measured formation enthalpies by 0.05 eV per atom and volumes by 1.5% on average. Its competing phases and elements may have used any of our builds. Put on one zero, their energies agreed within 0.13 meV per atom in nine of ten, but about one magnetic run in fifty ended in another state."}, "notes": ["A learned potential took the relaxation's first steps, and DFT finished it. No distortion of lower symmetry was looked for, except any that an order of spins or orbitals brings, so the crystal may be unstable against one.", "The hull is built from a list of measured and predicted phases of these elements, in the same method. Most of those were relaxed by a learned potential and then loosely by DFT, which in a few left the potential's cell as it was.", "In our tests the cohesive energies of 22 transition metals missed by 0.4 eV per atom on average, and a compound carries its elements' errors in proportion.", "The states at the Fermi level are averaged over about 0.1 eV.", "The formation energy is relative to double hcp La, fcc Pd (ferromagnetic in r²SCAN, unlike the real metal; the moments lower that metal by about 10 meV per Pd atom) and tetragonal In."], "values": {"formation_energy_eV_per_atom": -0.874, "energy_above_hull_meV_per_atom": 22, "cohesive_energy_eV_per_atom": 4.57, "band_gap_eV": 0.0, "states_at_fermi_level_per_eV_per_atom": 0.61, "unenhanced_sommerfeld_coefficient_mJ_per_K2_per_mol_of_atoms": 1.43, "density_g_per_cm3": 7.9, "volume_Å3_per_atom": 25.45, "magnetic_order": "none", "dimensions_of_bonding": 3, "is_polar": false, "nearest_neighbours_Å": {"Pd–Pd": 2.83, "Pd–In": 2.9, "La–Pd": 3.0}, "neighbours": {"La": "6 Pd (4 at 3.00 and 2 at 3.37 Å), 4 In at 3.53 Å and 2 La at 3.92 Å", "Pd": "2 Pd at 2.83 Å, 1 In at 2.90 Å and 6 La (4 at 3.00 and 2 at 3.37 Å)", "In": "2 Pd at 2.90 Å (180° apart) and 8 La at 3.53 Å"}, "shortest_distances_of_other_pairs_Å": {"In–In": 3.92}, "lowest_mixture_of_other_formulas": [{"formula": "LaPdIn", "space_group": "P-62m", "share_of_atoms": 0.6, "formation_energy_eV_per_atom": -0.886, "structure_is_from": "OQMD"}, {"formula": "LaPd", "space_group": "Cmcm", "share_of_atoms": 0.4, "formation_energy_eV_per_atom": -0.844, "structure_is_from": "the Materials Project"}], "energy_above_that_mixture_meV_per_atom": -5}, "structure": {"cell": {"a": 4.221, "b": 15.396, "c": 3.916}, "sites": [["La", "4i", 0, 0.1328, 0], ["Pd", "4j", 0, 0.3113, 0.5], ["In", "2c", 0.5, 0, 0.5]], "relaxed_in": "r²SCAN", "before_relaxation": {"source": "a calculated one from the Alexandria database", "space_group": "Cmmm", "cell": {"a": 4.227, "b": 15.481, "c": 3.929}, "sites": [["La", "4i", 0, 0.1332, 0], ["Pd", "4j", 0, 0.3118, 0.5], ["In", "2c", 0.5, 0, 0.5]]}}, "notes_on_the_results": {"notes": ["The crystal lies 22 meV per atom above another structure of this formula, one from the Materials Project in space group P4/mbm. That structure has a formation energy of −0.896 eV per atom and 24.9 Å³ per atom, and is listed with 10 atoms in its primitive cell. On its own mesh of k-points, that structure's gap is zero in r²SCAN. The Materials Project or the COD lists a sample in that space group.", "No lower state came from starting with parallel or opposed spins."]}, "run_times": {"relaxation_and_ground_state": ["The learned potential PET-MAD, first guess at the structure, which DFT may not use (5 atoms): 10 s on 4 vCPUs (Intel Xeon).", "r²SCAN single point, 10 runs: from 4 s (5 atoms, 280 k-points, light settings) to 27 s (5 atoms, 280 k-points, spin-polarised, light settings) on 4 vCPUs, summing to 2.5 min.", "r²SCAN single point, 2 runs (10 atoms, 144 k-points, spin-polarised, light settings): 16 to 17 s each on 16 vCPUs (Intel Xeon).", "r²SCAN relaxation (5 atoms, 320 k-points, 5 steps): 22 s on 4 vCPUs (Intel Xeon).", "r²SCAN single point with band energies (5 atoms, 384 k-points, bands at 302 k-points): 27 s on 4 vCPUs (Intel Xeon).", "Together these used 23 vCPU-minutes."]}}